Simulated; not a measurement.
{"material": "amorphous SiO₂/largely crystalline HfO₂ with an oxide layer of 75% P and 25% Ba", "family": "dipole layers between amorphous silica and largely crystalline hafnia", "design": {"dopant": "P", "codopant": "Ba", "share": 25}, "added_cations_1e14_per_cm2": {"Ba": 1.81, "P": 5.44}, "method": "Learned potentials made this structure. NEP89 quenched the two films, and PET-MAD relaxed them, and then, with every mass set to 25 u, melted the middle of the stack at 5000 K, held it at 3200 K for 4.5 ps, cooled it to 1400 K in 9 ps and then to 100 K, and relaxed it. r²SCAN at 500 eV (PAW, Γ point, dipole correction) then relaxed it for up to 12 steps, towards 0.12 eV/Å. Atoms tagged 0 stayed where the potentials put them, and those tagged 2 moved as one body. The undoped stacks' and crystalline oxides' values were calculated beforehand in the DFT code, with the same PAW files. A threshold shift is the vacuum step of a blank, which is the same stack with a layer of HfO₂, less this stack's. In trials with P alone, no chain of bonds joined the silica to the hafnia in 3 of 16 cells. The shift of such a cell is that of two separate faces with the oxide between them, and not of a bonded gate stack.", "check_against_measurements": "This method missed its check: for six elements, differences between mean shifts were 0.32 V off, where 0.25 was allowed and predicting no change gives 0.44. That supports a large change's direction, and not its size. The other quantities are unchecked. No measured shift was compared for Ba. No measured shift was compared for P.", "limits": "There is no silicon channel, gate metal or fixed charge, and the layer was put at the interface by hand. The potentials have no explicit long-range electrostatics. PET-MAD's energies favour large dipoles more than r²SCAN's do, so it probably exaggerates differences between layers. The slab's free faces can set its gap. The melt's height is fixed by an assumed volume for each oxide, which the added thickness mostly repeats.", "note": "This is one small glass. Its step scatters from glass to glass by 0.6 to 1.2 V, depending on the layer, so only the mean of many is a prediction. A state's shares are as the DFT code divides it among the atoms, and another division would give other shares.", "zero_of_the_shifts": "The blank only adds HfO₂ to HfO₂, which should shift nothing, yet its vacuum step lies 0.26 ± 0.05 V from that of the stack with no layer, for an unknown cause. So the zero of these shifts is unsure by about that much, and those from the blank were mostly more negative than the measured ones.", "threshold_shift_of_all_cells_V": {"mean": -0.817, "standard_error": 0.097, "cells": 127, "mean_from_the_stack_with_no_layer": -0.553}, "r2SCAN": {"vacuum_step_hafnia_less_silica_eV": 0.159, "slab_gap_eV": 3.701, "highest_filled_state_shares": {"Si": 0.0, "O": 0.96, "Hf": 0.04, "P": 0.0, "Ba": 0.0}, "lowest_empty_state_shares": {"Si": 0.17, "O": 0.66, "Hf": 0.13, "P": 0.03, "Ba": 0.02}, "threshold_shift_V": -2.561, "largest_force_left_eV_per_angstrom": 0.118, "dopants": {"Ba": {"effective_coordination_number": 5.53, "oxygen_bond_angstrom": 2.709, "share_of_its_oxygens_on_Si": 0.08, "share_of_its_oxygens_on_Hf": 0.67}, "P": {"effective_coordination_number": 3.9, "oxygen_bond_angstrom": 1.539, "share_of_its_oxygens_on_Si": 0.29, "share_of_its_oxygens_on_Hf": 0.58}}, "Si_O_Si_bridges": 45, "oxygens_on_one_Si": 7, "O_O_bonds": 0}, "structure_from_the_learned_potentials": {"cell_angstrom": [10.5, 10.5, 30.0], "elements": "Si O O O O O Si Si Si O O Si O O O O Si O Si O O Si Si O O O Si O O Si O O Si Si O Si O Si O O Si Si Si O O O O O Si O O O O O O O O O Si O O O Si O Si O Si O O O Si O Hf Hf Hf O O O O O O O O O O O O Hf Hf Hf O O Hf Hf Hf O Hf Hf O Hf Hf O O O O O Hf O O O Hf Hf O Hf O O O Hf O Hf O O O O O O O O Hf O O O O O O Hf Hf Hf O Hf O O O O O P O O O O Ba Ba O O O P O O O P P O P P O O O O O", "tags": "1110001011101001010110000001010001111000110010010101001010110110100101012222112221122111111211222121212111221111211122122111122222122121222111221111111111111111111111111", "positions_angstrom": [[9.627, 6.359, 10.942], [9.018, 5.364, 9.798], [4.384, 9.89, 9.887], [1.648, 9.165, 5.541], [3.771, 7.743, 5.163], [7.476, 1.032, 5.804], [2.518, 2.603, 11.876], [8.667, 5.42, 8.217], [7.244, 5.735, 12.69], [1.472, 1.434, 12.315], [5.396, 3.713, 10.989], [5.131, 8.196, 5.95], [9.808, 0.17, 12.86], [7.151, 5.95, 8.097], [3.136, 3.356, 7.106], [6.879, 7.023, 11.672], [9.757, 3.975, 6.194], [9.024, 5.937, 12.393], [4.71, 3.02, 7.078], [3.46, 2.047, 10.657], [1.954, 4.506, 9.142], [0.182, 9.459, 6.157], [2.316, 7.725, 5.859], [6.136, 0.165, 7.826], [9.752, 8.157, 5.819], [8.655, 4.036, 7.383], [6.038, 0.501, 6.266], [2.497, 9.862, 13.771], [9.465, 2.635, 5.389], [1.875, 5.056, 10.666], [4.958, 1.707, 6.14], [1.26, 6.576, 5.44], [10.224, 6.617, 6.004], [3.565, 8.822, 10.746], [3.598, 3.352, 12.895], [5.001, 2.403, 10.165], [7.45, 6.316, 14.265], [5.891, 5.716, 7.108], [1.317, 1.88, 8.408], [0.708, 3.971, 6.912], [5.914, 10.317, 9.41], [4.508, 4.531, 12.073], [0.189, 0.71, 8.566], [9.818, 6.382, 7.576], [7.582, 9.469, 12.443], [0.458, 9.828, 7.732], [9.933, 0.17, 5.441], [6.057, 1.173, 10.318], [9.016, 1.282, 6.157], [1.424, 3.745, 11.508], [6.062, 6.858, 5.934], [10.471, 0.554, 10.187], [9.345, 1.273, 7.778], [4.539, 5.926, 8.0], [3.488, 7.521, 9.824], [2.402, 7.455, 7.469], [9.127, 7.917, 10.718], [9.585, 5.311, 5.266], [10.471, 1.135, 11.712], [3.349, 5.394, 11.292], [4.741, 8.423, 7.52], [2.057, 9.205, 11.356], [8.247, 0.112, 13.358], [5.104, 2.772, 8.622], [7.63, 8.386, 11.199], [5.697, 9.625, 5.443], [1.774, 3.389, 7.977], [0.757, 6.21, 10.869], [5.662, 4.224, 6.508], [5.556, 5.364, 12.932], [3.788, 7.325, 8.276], [6.905, 9.149, 9.946], [4.443, 4.427, 24.397], [7.943, 9.679, 24.416], [6.193, 1.762, 23.301], [7.943, 0.647, 23.023], [2.618, 1.566, 21.179], [10.138, 9.31, 19.888], [6.194, 8.385, 24.785], [4.444, 3.174, 22.813], [7.947, 8.429, 22.83], [7.992, 7.64, 18.786], [7.311, 1.795, 16.339], [6.191, 5.574, 24.83], [6.19, 0.328, 24.837], [2.459, 6.674, 16.41], [9.703, 7.148, 21.201], [10.392, 9.647, 17.831], [4.511, 10.333, 17.821], [2.169, 0.47, 15.408], [0.503, 8.318, 16.257], [4.443, 0.646, 23.015], [1.055, 7.581, 20.48], [6.261, 6.847, 18.559], [4.442, 9.681, 24.412], [0.942, 0.648, 23.016], [0.943, 4.428, 24.403], [7.794, 3.645, 17.34], [4.445, 8.426, 22.829], [7.906, 1.548, 20.551], [7.941, 4.427, 24.401], [1.358, 7.985, 18.417], [2.693, 0.331, 24.833], [1.736, 7.491, 13.337], [4.606, 1.853, 18.349], [4.451, 10.492, 19.915], [2.694, 7.017, 23.31], [9.689, 3.135, 24.776], [0.886, 3.052, 19.508], [2.006, 4.141, 17.742], [4.215, 8.609, 20.676], [1.01, 0.52, 20.653], [9.696, 8.387, 24.786], [8.159, 8.408, 20.611], [7.501, 10.205, 20.198], [2.902, 7.109, 21.172], [7.944, 5.902, 23.017], [9.692, 1.765, 23.305], [1.863, 2.445, 15.667], [9.694, 7.018, 23.311], [2.695, 5.576, 24.83], [6.528, 4.903, 18.427], [9.721, 3.457, 16.936], [6.077, 2.023, 21.174], [3.916, 0.82, 16.139], [2.694, 3.135, 24.768], [0.938, 3.175, 22.819], [9.694, 0.33, 24.837], [2.693, 1.764, 23.299], [7.942, 3.175, 22.816], [8.031, 2.511, 18.915], [9.693, 5.575, 24.831], [0.944, 5.9, 23.017], [2.182, 9.376, 20.62], [0.943, 8.426, 22.829], [0.753, 2.438, 17.408], [0.943, 9.682, 24.412], [6.194, 7.018, 23.309], [6.192, 3.133, 24.77], [4.302, 2.136, 20.284], [6.167, 7.535, 20.795], [0.423, 0.508, 16.367], [4.444, 5.9, 23.012], [2.693, 8.388, 24.783], [6.19, 6.839, 16.432], [2.473, 8.663, 12.832], [8.582, 10.305, 17.349], [7.549, 4.022, 12.456], [1.278, 5.573, 19.75], [9.773, 1.403, 21.214], [0.138, 5.655, 14.836], [4.127, 3.55, 16.342], [4.67, 8.23, 18.673], [7.693, 1.66, 13.186], [9.463, 2.464, 11.685], [7.509, 0.293, 16.378], [3.99, 8.419, 12.311], [3.267, 3.935, 19.89], [8.431, 5.657, 16.456], [8.569, 2.967, 12.902], [1.869, 7.925, 16.924], [6.516, 4.41, 15.68], [7.103, 5.844, 15.706], [1.862, 4.242, 19.319], [6.241, 10.057, 16.822], [0.98, 0.679, 18.656], [7.946, 10.269, 14.941], [9.417, 3.387, 14.044], [2.742, 9.255, 16.818]]}, "structure_after_r2SCAN": {"cell_angstrom": [10.5, 10.5, 30.0], "elements": "Si O O O O O Si Si Si O O Si O O O O Si O Si O O Si Si O O O Si O O Si O O Si Si O Si O Si O O Si Si Si O O O O O Si O O O O O O O O O Si O O O Si O Si O Si O O O Si O Hf Hf Hf O O O O O O O O O O O O Hf Hf Hf O O Hf Hf Hf O Hf Hf O Hf Hf O O O O O Hf O O O Hf Hf O Hf O O O Hf O Hf O O O O O O O O Hf O O O O O O Hf Hf Hf O Hf O O O O O P O O O O Ba Ba O O O P O O O P P O P P O O O O O", "tags": "1110001011101001010110000001010001111000110010010101001010110110100101012222112221122111111211222121212111221111211122122111122222122121222111221111111111111111111111111", "positions_angstrom": [[9.677, 6.314, 10.919], [9.056, 5.323, 9.774], [4.409, 9.88, 9.848], [1.648, 9.165, 5.541], [3.771, 7.743, 5.163], [7.476, 1.032, 5.804], [2.584, 2.578, 11.872], [8.667, 5.42, 8.217], [7.351, 5.66, 12.692], [1.553, 1.389, 12.245], [5.475, 3.69, 10.976], [5.131, 8.196, 5.95], [9.925, 0.069, 12.795], [7.151, 5.95, 8.097], [3.136, 3.356, 7.106], [6.946, 6.95, 11.663], [9.757, 3.975, 6.194], [9.088, 5.84, 12.342], [4.71, 3.02, 7.078], [3.517, 2.04, 10.641], [1.976, 4.475, 9.157], [0.182, 9.459, 6.157], [2.316, 7.725, 5.859], [6.136, 0.165, 7.826], [9.752, 8.157, 5.819], [8.655, 4.036, 7.383], [6.038, 0.501, 6.266], [2.574, 9.772, 13.716], [9.465, 2.635, 5.389], [1.931, 5.036, 10.68], [4.958, 1.707, 6.14], [1.26, 6.576, 5.44], [10.224, 6.617, 6.004], [3.623, 8.805, 10.724], [3.676, 3.318, 12.88], [5.056, 2.387, 10.16], [7.571, 6.229, 14.241], [5.891, 5.716, 7.108], [1.317, 1.88, 8.408], [0.708, 3.971, 6.912], [5.951, 10.292, 9.41], [4.585, 4.501, 12.067], [0.189, 0.71, 8.566], [9.818, 6.382, 7.576], [7.66, 9.399, 12.435], [0.458, 9.828, 7.732], [9.933, 0.17, 5.441], [6.104, 1.151, 10.305], [9.016, 1.282, 6.157], [1.488, 3.74, 11.551], [6.062, 6.858, 5.934], [10.499, 0.514, 10.166], [9.345, 1.273, 7.778], [4.539, 5.926, 8.0], [3.526, 7.495, 9.821], [2.402, 7.455, 7.469], [9.166, 7.866, 10.687], [9.585, 5.311, 5.266], [10.549, 1.083, 11.691], [3.42, 5.357, 11.279], [4.741, 8.423, 7.52], [2.114, 9.123, 11.342], [8.394, 0.005, 13.342], [5.104, 2.772, 8.622], [7.673, 8.324, 11.193], [5.697, 9.625, 5.443], [1.774, 3.389, 7.977], [0.808, 6.186, 10.839], [5.662, 4.224, 6.508], [5.651, 5.297, 12.931], [3.788, 7.325, 8.276], [6.922, 9.107, 9.952], [5.152, 4.011, 24.312], [8.652, 9.263, 24.331], [6.902, 1.346, 23.216], [8.652, 0.231, 22.938], [3.293, 1.188, 21.103], [10.803, 9.037, 19.963], [6.903, 7.969, 24.7], [5.153, 2.758, 22.728], [8.655, 8.012, 22.745], [8.708, 7.546, 18.696], [7.73, 1.633, 16.367], [6.9, 5.158, 24.745], [6.898, -0.088, 24.752], [2.736, 6.408, 16.283], [10.377, 6.797, 21.112], [10.797, 9.409, 17.868], [4.984, 9.991, 17.829], [2.561, 0.14, 15.505], [0.912, 8.201, 16.198], [5.152, 0.23, 22.93], [1.732, 7.212, 20.418], [6.997, 6.649, 18.614], [5.151, 9.265, 24.327], [1.651, 0.232, 22.931], [1.652, 4.012, 24.318], [8.46, 3.488, 17.267], [5.154, 8.01, 22.744], [8.651, 1.398, 20.466], [8.65, 4.01, 24.316], [1.696, 7.649, 18.343], [3.402, -0.085, 24.748], [1.925, 7.353, 13.284], [5.08, 1.51, 18.302], [5.172, 10.167, 19.918], [3.403, 6.6, 23.225], [10.398, 2.718, 24.691], [1.518, 2.827, 19.461], [2.745, 3.775, 17.69], [4.877, 8.283, 20.633], [1.673, 0.133, 20.62], [10.405, 7.971, 24.701], [8.894, 8.191, 20.592], [8.319, 10.021, 20.153], [3.586, 6.751, 21.111], [8.652, 5.486, 22.932], [10.401, 1.349, 23.22], [2.364, 2.112, 15.669], [10.403, 6.602, 23.226], [3.404, 5.159, 24.746], [7.392, 4.719, 18.471], [10.397, 3.446, 16.825], [6.789, 1.702, 21.072], [4.387, 0.416, 16.084], [3.403, 2.719, 24.683], [1.647, 2.758, 22.734], [10.403, -0.086, 24.752], [3.402, 1.348, 23.214], [8.651, 2.759, 22.731], [8.895, 2.27, 18.765], [10.402, 5.159, 24.746], [1.653, 5.483, 22.932], [2.887, 8.997, 20.448], [1.652, 8.009, 22.744], [1.268, 2.224, 17.427], [1.652, 9.265, 24.327], [6.902, 6.601, 23.224], [6.9, 2.717, 24.685], [4.973, 1.794, 20.267], [6.9, 7.235, 20.703], [0.808, 0.326, 16.443], [5.153, 5.484, 22.927], [3.402, 7.971, 24.698], [6.673, 6.65, 16.528], [2.583, 8.571, 12.795], [9.035, 10.135, 17.301], [7.629, 3.919, 12.515], [2.014, 5.294, 19.611], [10.488, 1.119, 21.145], [0.62, 5.331, 14.832], [4.743, 3.017, 16.191], [5.29, 7.922, 18.65], [7.792, 1.542, 13.2], [9.532, 2.4, 11.689], [7.932, 0.126, 16.39], [4.104, 8.403, 12.259], [3.935, 3.61, 19.898], [8.94, 5.558, 16.25], [8.654, 2.863, 12.934], [2.222, 7.66, 16.869], [7.0, 4.239, 15.716], [7.517, 5.696, 15.693], [2.579, 3.934, 19.252], [6.703, 9.851, 16.845], [1.526, 0.394, 18.648], [8.266, 10.126, 14.921], [9.522, 3.237, 14.075], [3.179, 8.925, 16.849]]}, "run_times": ["melt and quench of 2 cells with the learned potential PET-MAD, 64 runs (169 atoms): 2,009 to 7,471 s each on 4 vCPUs (AMD EPYC, Intel Xeon).", "r²SCAN relaxation, 128 runs (169 atoms): 152 to 1,384 s each on 16 vCPUs (AMD EPYC, Intel Xeon).", "HSE06 single point, 4 runs (169 atoms): 619 to 763 s each on 16 vCPUs (AMD EPYC)."]}